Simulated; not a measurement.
{"formula": "Ba4Sn3O10", "space_group": "I4/mmm", "property": "doping limits", "method": {"name": "r²SCAN supercells of the charged native defects, at one k-point, corrected for their size, and set against HSE06's band edges", "program": "VASP 6.6.1, with our DFT code for the band edges and the permittivity, and pydefect 0.10.1 for the correction", "known_error": "Where two crystals' limits differed by 0.75 eV or more, the one with the lower value had reached the higher measured carrier density in 26 of 26 p-type pairs, mostly against three oxides, and 36 of 47 n-type ones, and in wide gaps the limits can be too hopeful by 0.7 eV or more."}, "notes": ["The limits are from vacancies of Ba, Sn and O; interstitial Ba, Sn and O; the antisites O on Ba, O on Sn, Ba on O, Sn on O, Sn on Ba and Ba on Sn. Of the sites of O, only three were calculated. Net charges are in brackets, with any spin. With its electrons paired, each is taken at its usual charges, or, if it has none, at growing charges of both signs, up to one that is too great for it, and beyond 4 only as far as its ions' full charges lead. Unpaired electrons are tried where one of those states has a level for them. A listed state needn't be the defect's stable one anywhere in the gap, and at a high charge may include carriers that the host traps beside it. The supercell has 85 atoms, and its images lie 9.3 Å apart. There, at one mean-value k-point, away from Γ, VASP relaxed 107 defect structures with PBEsol, and then, with r²SCAN, each defect's best at each charge that it held. A relaxation stops, often at its first step in the second functional, once it is predicted to gain under 4 meV more in the first or 8 meV in the second, and that gain is counted. One that runs out of steps may have up to 50 meV left. The size correction (after Kumagai and Oba) uses a static permittivity of 14.9 to 18.6 by axis.", "A limit is the Fermi level at which the first of these native defects costs nothing, and says nothing of whether a dopant dissolves or is shallow.", "The remaining notes are on the crystal's structure and ground state.", "The gap of an oxide of Zn, Cd, In or tetravalent Sn in r²SCAN is often half the real one."], "caution": "Some of these results are doubtful; see the notes after them.", "values": {"host_band_gap_eV": 3.13, "p_type_limit_above_valence_band_eV": 0.89, "n_type_limit_below_conduction_band_eV": -0.98, "growth_for_these_limits": "the best for each doping"}, "structure": {"cell": {"a": 4.143, "c": 29.83}, "sites": [["Ba", "4e", 0, 0, 0.2969], ["Ba", "4e", 0, 0, 0.4313], ["Sn", "2a", 0, 0, 0], ["Sn", "4e", 0, 0, 0.1387], ["O", "4c", 0, 0.5, 0], ["O", "4e", 0, 0, 0.0692], ["O", "4e", 0, 0, 0.2078], ["O", "8g", 0, 0.5, 0.1379]], "relaxed_in": "r²SCAN", "starting_structure": "a calculated one from the Alexandria database"}, "ground_state": {"method": "r²SCAN", "program": "our DFT code", "energy_above_hull_meV_per_atom": 0, "magnetic_order": "none"}, "notes_on_the_results": {"notes": ["Aligned by the mean electrostatic potential, HSE06's valence-band top lies 0.82 eV below r²SCAN's, and its conduction-band bottom 0.14 eV above r²SCAN's, whose gap is 2.17 eV with the supercell's settings. These values leave out spin–orbit coupling, which hardly changes the ground state's gap. The chemical potentials are bounded by the crystal's competing phases, calculated in our DFT code with r²SCAN at 0 K, and by O₂ at 1000 K and 1 bar, with free energies from CODATA and the NIST-JANAF tables. Any lower form of its own formula is ignored.", "p-type limit: 0.89 eV, counted from the valence-band top into the gap. With the Fermi level there, the O vacancy (2+) costs nothing. This is in the growth that favours p-type doping most, with chemical potentials, counted from the elements at 0 K, of −4.89 eV for Ba, −4.13 eV for Sn and −1.10 eV for O, in equilibrium with O₂ gas at 1000 K and 1 bar and solid Ba₃Sn₂O₇ from the Materials Project.", "In that growth, with the Fermi level at the valence-band top, the formation energies, in the order in which the donors would pin it, are −1.78 eV for the O vacancy (2+), −0.30 eV for Sn on Ba (2+), −0.13 eV for Sn on O (6+), 0.34 eV for interstitial Sn (4+), 1.62 eV for Sn on O (5+, spin 1/2), 1.81 eV for Ba on O (4+), 2.36 eV for Sn on O (4+), 0.77 eV for the O vacancy (+, spin 1/2), 2.72 eV for interstitial Sn (3+, spin 1/2), 2.36 eV for interstitial Ba (2+), 3.90 eV for Ba on O (3+, spin 1/2), 5.10 eV for Sn on O (3+, spin 1/2), 4.59 eV for interstitial Sn (2+), 6.37 eV for Ba on O (2+), 7.69 eV for Sn on O (2+), 6.45 eV for O on Sn (+, spin 1/2) and 10.14 eV for Sn on O (+, spin 1/2). Around the O vacancy (2+), its 2 nearest Sn (at first 2.07 Å away) move about 0.2 Å outwards.", "n-type limit: −0.98 eV, counted from the conduction-band bottom into the gap, and so inside the band. Only with the Fermi level there would the Ba vacancy (2−) cost nothing. This is in the growth that favours n-type doping most, with chemical potentials, counted from the elements at 0 K, of −2.83 eV for Ba, 0.00 eV for Sn and −3.16 eV for O, in equilibrium with elemental Sn and solid Ba₃Sn₂O₇ from the Materials Project.", "In that growth, with the Fermi level at the conduction-band bottom, the formation energies, in the order in which the acceptors would pin it, are 1.95 eV for the Ba vacancy (2−), 4.19 eV for the Sn vacancy (4−), 3.30 eV for interstitial O (2−), 5.64 eV for the Sn vacancy (3−, spin 1/2), 7.76 eV for O on Sn (4−), 7.90 eV for O on Ba (4−), 4.50 eV for Ba on Sn (2−), 7.51 eV for O on Ba (3−, spin 1/2), 8.86 eV for O on Sn (3−, spin 1/2), 5.91 eV for O on Ba (2−), 3.79 eV for interstitial O (−, spin 1/2), 10.66 eV for O on Sn (2−), 6.35 eV for Ba on Sn (−, spin 1/2), 7.13 eV for O on Ba (−, spin 1/2) and 11.53 eV for O on Sn (−, spin 1/2). Where a defect costs more at a greater charge, by these energies it never takes that charge with the Fermi level in the gap. Around the Ba vacancy (2−), its 9 nearest O (at first 2.66 to 2.93 Å away) move about 0.15 Å outwards.", "HSE06 often falls short in a gap this wide. DD-RSH-CAM, a hybrid whose exact exchange follows the crystal's screening in r²SCAN, puts the band edges 4.4 eV apart, by our DFT code and without spin–orbit coupling. In oxides that is often 0.5 eV or more too wide. With its edges in place of HSE06's, the same defects would give a p-type limit of 1.79 eV and an n-type limit of −0.59 eV. In our tests on four oxides and nitrides, published n-type limits lay within about 0.2 eV of DD-RSH-CAM's, and three p-type ones between the two hybrids'.", "O on Ba (2+), O on Ba (+), O on Sn (2+) and Sn on Ba (3+) are left out, since each doesn't hold that charge here, and takes electrons from the valence band or from distant atoms. O on Sn (6−), O on Sn (5−), Ba on O (2−), Ba on O (−), Sn on O (2−) and Sn on O (−) are left out, since each doesn't hold that charge here, and gives electrons to the conduction band or to distant atoms. Whether a defect holds a charge was tested only in PBEsol or r²SCAN, so a state that is left out might be held with the Fermi level between r²SCAN's band edge and HSE06's. The n-type limit lies beyond r²SCAN's own band edge, so such a state could pin the Fermi level sooner. One of the runs for O on Ba (4−) gave no usable energy, so a cheaper form may have been missed. Far inside a band, a charge state that wasn't calculated can form first. So may one that the defect doesn't hold at the band's edge. Such a limit can therefore be too hopeful, by up to about 1 eV."]}, "run_times": {"this_property": ["Our DFT code, r²SCAN single point (17 atoms, 49 k-points): 8 s on 4 vCPUs (AMD EPYC).", "Our DFT code, HSE06 single point with band energies (17 atoms, 49 k-points, bands at 2 k-points): 71 s on 16 vCPUs (AMD EPYC).", "Our DFT code, r²SCAN single point with band energies (17 atoms, 81 k-points, bands at 4 k-points): 13 s on 4 vCPUs (AMD EPYC).", "Our DFT code, r²SCAN DFPT Γ-point phonons, permittivity and Born charges with their ground state (17 atoms, 81 k-points, further k-points of its own for the field's response): 46 s on 16 vCPUs (AMD EPYC).", "pydefect, finite-size charge corrections, 139 runs: 2 to 4 s each on 4 vCPUs, summing to 5.6 min.", "Our DFT code, r²SCAN DFPT permittivity and Born charges with their ground state (17 atoms, 81 k-points, further k-points of its own for the field's response): 18 s on 16 vCPUs (AMD EPYC).", "Our DFT code, RPA@r²SCAN dielectric matrix at one q-point with its ground state (17 atoms, 9 k-points, 1,068 empty bands, 150 eV screening cutoff): 47 s on 16 vCPUs (AMD EPYC).", "Our DFT code, DD-RSH-CAM single point (17 atoms, 49 k-points): 71 s on 16 vCPUs (AMD EPYC).", "Our DFT code, DD-RSH-CAM's screened stand-in single point with band energies (17 atoms, 49 k-points, bands at 2 k-points): 2.1 min on 16 vCPUs (AMD EPYC).", "Its runs, timed or not, include those on the perfect crystal, and any on an element, but not those behind its hull of competing phases."]}}